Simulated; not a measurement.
{"formula": "Cd2ZnAsI3", "space_group": "Pm", "property": "Bader charges", "method": {"name": "r²SCAN+rVV10, with Bader's analysis of the density", "program": "our DFT code", "known_error": "In our tests on over 100 crystals, our DFT code's and VASP's mean charges of an element differed by 0.01 e in the median, and by about 0.3 e at most, in perchlorates, where our DFT code's match a calculation with all the electrons."}, "notes": ["Sites are numbered by element in the order of the structure's list, and are given only where an element's atoms differ by 0.05 e or more.", "A Bader charge is not an oxidation state: in a salt it's usually smaller, and in an alloy it also counts how the atoms share the space.", "Our own script averages the atoms' charges, and gives any maximum of the density on a bond between two like atoms of a non-metal or metalloid to those atoms.", "The values leave out spin–orbit coupling.", "The remaining notes are on the crystal's structure and ground state.", "The gap in r²SCAN+rVV10 is typically 20 to 30% too narrow, by our tests."], "structure": {"cell": {"a": 7.144, "b": 4.454, "c": 7.758, "beta": 90.48}, "sites": [["Cd", "1a", 0, 0, 0], ["Cd", "1b", 0.0303, 0.5, 0.5796], ["Zn", "1a", 0.4702, 0, 0.7451], ["As", "1a", 0.1421, 0, 0.7009], ["I", "1a", 0.6106, 0, 0.0574], ["I", "1b", 0.1325, 0.5, 0.2112], ["I", "1b", 0.6151, 0.5, 0.5709]], "relaxed_in": "r²SCAN+rVV10", "starting_structure": "a calculated one, made by putting other elements into a structure from the Materials Project or the Crystallography Open Database and relaxing it with the learned potential PET-OMat"}, "values": {"mean_charges_e": {"Cd": 0.66, "Zn": 0.73, "As": -0.72, "I": -0.45}, "charges_of_unlike_sites_e": {"Cd1": 0.69, "Cd2": 0.64}, "mean_basin_volumes_Å3": {"Cd": 23.6, "Zn": 17.1, "As": 32.4, "I": 49.4}}, "ground_state": {"method": "r²SCAN+rVV10", "program": "our DFT code", "energy_above_hull_meV_per_atom": 33, "magnetic_order": "none"}, "repeats": [{"of": "Bader's analysis", "report": ["The program critic2 divided VASP's r²SCAN+rVV10 density of our DFT code's structure among the atoms by Bader's method.", "Bader charges, in e, as each element's mean: Cd +0.65, Zn +0.72, As −0.69 and I −0.44.", "Where an element's atoms differ, their charges by site are: Cd1 +0.68 and Cd2 +0.62."]}], "run_times": {"this_property": ["Our DFT code, r²SCAN+rVV10 single point with Bader charges (7 atoms, 168 k-points): 71 s on 4 vCPUs (Intel Xeon)."]}}